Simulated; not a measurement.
{"formula": "SrPdGa", "space_group": "Pnma", "property": "Bader charges", "method": {"name": "r²SCAN, with Bader's analysis of the density", "program": "our DFT code", "known_error": "In our tests on over 100 crystals, our DFT code's and VASP's mean charges of an element differed by 0.01 e in the median, and by about 0.3 e at most, in perchlorates, where our DFT code's match a calculation with all the electrons."}, "notes": ["A Bader charge is not an oxidation state: in a salt it's usually smaller, and in an alloy it also counts how the atoms share the space.", "Our own script averages the atoms' charges, and gives any maximum of the density on a bond between two like atoms of a non-metal or metalloid to those atoms.", "Electrons between the atoms, as in an electride, count as an atom's unless the density has a maximum there."], "structure": {"cell": {"a": 7.565, "b": 4.698, "c": 7.533}, "sites": [["Sr", "4c", 0.0135, 0.25, 0.1884], ["Pd", "4c", 0.3286, 0.25, 0.9102], ["Ga", "4c", 0.1767, 0.25, 0.5894]], "relaxed_in": "r²SCAN", "starting_structure": "a calculated one from the Alexandria database"}, "values": {"mean_charges_e": {"Sr": 1.32, "Pd": -1.13, "Ga": -0.19}, "mean_basin_volumes_Å3": {"Sr": 19.0, "Pd": 26.6, "Ga": 21.3}}, "ground_state": {"method": "r²SCAN", "program": "our DFT code", "energy_above_hull_meV_per_atom": 43, "magnetic_order": "none"}, "notes_on_the_results": {"notes": ["The remaining notes are on the crystal's structure and ground state.", "The crystal lies 43 meV per atom above another structure of this formula, one built by analogy with a form of LaNiGa, in space group P2_1/c."]}, "run_times": {"this_property": ["Our DFT code, r²SCAN single point with Bader charges (12 atoms, 320 k-points): 47 s on 4 vCPUs (AMD EPYC)."]}}